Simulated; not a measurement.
{"formula": "Sr3VO6", "space_group": "Cmc2_1", "property": "orbital make-up of the electronic states", "method": {"name": "r²SCAN, with Löwdin's projections of the states", "program": "our DFT code", "known_error": "In our tests on 61 crystals, our DFT code and VASP agreed within 0.05 eV on a centre and 1 point on a share nine times in ten, but another choice of orbitals often changes a share by 10 to 60% of itself, and typically moves a centre by 0.1 eV, or by 0.3 for an early metal's d and 0.7 for a metal's p."}, "notes": ["Our DFT code projects the states on free atoms' orbitals, made orthogonal by Löwdin's method, and our own script averages over energy, so counts and shares are approximate.", "A shell's centre is the mean energy of the middle 80% of its filled states, over all its element's atoms, and its marks are the means around their 10% and 90% points. Its count includes its share of the bonds, so a formally empty shell has one too.", "What a shell has below the lowest energy that is counted, as in the 2s bands of N, O and F, is left out, so its count can be short.", "Energies are from the valence-band top, and states are counted down to −12 eV. A shell may have gaps between its marks, so its centre is a mean and needn't be a level. Weight in a distant band can pull a mark far out, and the centre too.", "The shares of the highest filled and the lowest empty state are means over any states that are degenerate with them. Those within 0.3 eV can differ, since a flatter band nearby can outweigh that state.", "The rest of the states lies in shells that aren't named, such as most elements' outer s, or in no orbital, as between the atoms. Most metals' empty p shells aren't projected on, so their neighbours' counts and shares take in part of that weight.", "The empty d shell of Sr is projected on for the shares, and not for the counts.", "The d shell of Sr is wide enough to take in part of the neighbours' states, so its weight in the filled states can be too high.", "The remaining notes are on the crystal's structure and ground state.", "Where the moments lie on non-metals, the gap in r²SCAN can be far narrower than a hybrid functional's.", "r²SCAN can choose the wrong magnetic order, or give one to a crystal that really has none."], "caution": "The crystal's structure or ground state is in some doubt; see the notes after the results.", "values": {"filled_shells": {"V 3d": {"electrons_per_atom": 3.0, "centre_eV": -3.69, "lower_mark_eV": -4.0, "upper_mark_eV": -3.3}, "O 2p": {"electrons_per_atom": 5.0, "centre_eV": -2.01, "lower_mark_eV": -3.7, "upper_mark_eV": -0.4}}, "shares_within_0.3_eV_of_the_valence_band_top_percent": {"O 2p": 90, "Sr 4d": 6, "the rest": 4}, "shares_within_0.3_eV_of_the_conduction_band_bottom_percent": {"O 2p": 90, "Sr 4d": 6, "the rest": 3}, "shares_of_the_highest_filled_state_percent": {"O 2p": 92, "Sr 4d": 5, "the rest": 3}, "shares_of_the_lowest_empty_state_percent": {"O 2p": 88, "Sr 4d": 6, "the rest": 5}}, "structure": {"cell": {"a": 9.893, "b": 12.388, "c": 5.439}, "sites": [["Sr", "4a", 0, 0.1039, 0], ["Sr", "8b", 0.1938, 0.3912, 0.0339], ["V", "4a", 0, 0.3047, 0.5765], ["O", "4a", 0, 0.2939, 0.2601], ["O", "4a", 0, 0.4353, 0.6798], ["O", "8b", 0.1382, 0.2445, 0.7071], ["O", "8b", 0.1626, 0.0091, 0.2682]], "relaxed_in": "r²SCAN", "starting_structure": "a calculated one from the Alexandria database"}, "ground_state": {"method": "r²SCAN", "program": "our DFT code", "energy_above_hull_meV_per_atom": 79, "magnetic_order": "antiferromagnetic"}, "notes_on_the_results": {"notes": ["The remaining notes are on the crystal's structure and ground state.", "In its magnetic order, a distortion strains the crystal by up to 0.4% and shifts atoms by up to 0.08 Å, which is averaged out in the structure that is given."]}, "run_times": {"this_property": ["Our DFT code, r²SCAN single point with density of states, 2 runs (40 atoms, 4×4×4 k-mesh, 8×8×8 k-mesh for the density of states, spin-polarised): 11 to 12 min each on 16 vCPUs (AMD EPYC).", "Of these, the runs added for the analysis of the shells (methods run: r²SCAN) used 3.0 vCPU-hours.", "Of these, the runs added for the analysis of the band edges (methods run: r²SCAN) used 3.1 vCPU-hours.", "A calculation may also rest on runs that weren't added for it."]}}